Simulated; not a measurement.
{"formula": "LiMnPaS4", "space_group": "Imma", "property": "band gap", "method": {"name": "HSE06, without phonons or spin–orbit coupling, but for the values that name the coupling", "program": "dft", "known_error": "In our tests on eight chalcogenides of divalent manganese, HSE06 missed the measured gap by 0.3 eV on average, and was about 1 eV too narrow in the one oxide."}, "notes": ["Whether the gap is direct is judged in the zone of the magnetic cell, which is twice as large as the crystal's primitive cell and folds its bands.", "That is with the moments along c, and is only an estimate, since a magnet's band edges may be other states in the two methods.", "The remaining notes are on the crystal's structure and ground state.", "Few compounds of Pa have been made, so a missing competing phase is likelier than usual.", "r²SCAN can choose the wrong magnetic order, or give one to a crystal that really has none."], "structure": {"cell": {"a": 7.475, "b": 8.151, "c": 10.316}, "sites": [["Li", "4e", 0, 0.25, 0.6532], ["Mn", "4c", 0.25, 0.25, 0.25], ["Pa", "4a", 0, 0, 0], ["S", "8h", 0, 0.0325, 0.2502], ["S", "8i", 0.2337, 0.25, 0.9941]], "relaxed_in": "r²SCAN", "starting_structure": "a calculated one from the Alexandria database"}, "values": {"band_gap_eV": 2.0, "gap_type": "direct", "least_direct_gap_eV": 2.0, "band_gap_with_spin_orbit_eV": 1.83}, "ground_state": {"method": "r²SCAN", "program": "dft", "energy_above_hull_meV_per_atom": 9, "band_gap_eV": 0.91, "band_gap_with_spin_orbit_eV": 0.74, "magnetic_order": "antiferromagnetic"}, "notes_on_the_results": {"notes": ["The gap with spin–orbit coupling is HSE06's, less the 0.17 eV that the coupling takes from the gap in r²SCAN on this structure."]}, "run_times": {"this_property": ["HSE06 single point with band energies (28 atoms, 18 k-points, bands at 6 k-points, spin-polarised): 8.3 min on 32 vCPUs (Intel Xeon)."]}}